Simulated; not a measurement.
{"material": "Fd-3m Bi₂Ru₂O₇(100) on Fd-3m LuRh₂(100)", "family": "joints between two conductors", "design": {"substrate": "LuRh2", "film": "Bi2Ru2O7", "fit": 1}, "method": "One abrupt interface between two stoichiometric slabs in vacuum, at 0 K, with the film strained to the substrate. Indices are on the axes of each space group's standard setting. Each crystal was relaxed beforehand in r²SCAN+rVV10 in VASP. The learned potential PET-MAD ranked its faces and endings, and with D3 chose the arrangement, and but for magnetic metals and some other magnets set the film's thinning and inner displacements and each slab's far face, which DFT holds as they are. r²SCAN+rVV10 in our DFT code (PAW, 480 eV, dipole correction) relaxed up to 6 Å on each side of the interface, and the same atoms of each slab alone, for up to three pairs of endings. The values are those of the pair with the highest work of separation less the cost of its two cuts, which is the potential's less what the bare slabs gain in DFT. That pair's bare film is then compared, by its shape, with a table, made once beforehand, of the substrates that this library's calculations relaxed for the same cut of its face. Here the most like of them lies clearly above the lowest in a cell that tiles this one, of those with no more paired anions. So the film is also started from that lowest slab, strained to fit, and relaxed and run in the same way as the search's. It ends 0.12 J/m² lower, so the work of separation, the film's bare levels and the contact potential are that film's.", "check_against_measurements": {"summary": "The works were compared with published values for 30 pairs. The 6 pairs of solid elements, whose values rest on estimated surface energies, were 0.27 J/m² off (root mean square), but the 24 of a metal on a carbide, nitride or boride, mostly measured as liquid drops and then raised by 28% (the median by which the solid metals' calculated surface energies exceed their liquids' measured surface tensions), were 1.3 J/m² too high on average, and their differences hardly beat predicting none (1.15 against 1.26 J/m²). The work functions of 41 faces, nearly all of elements, were 0.31 eV off, and 0.11 eV too low on average. Works between other compounds, and the distance, are unchecked. About a fifth of the library was added after this comparison: most of its magnets, ordered alloys and semimetals, every crystal of over 24 atoms, and those with Pr, Nd or a noble gas.", "properties": {"work of separation": {"bar": "missed, with an error in a change of 1.18 J/m², against a bar of 0.45 and 1.44 for predicting no change", "least_change_taken_as_resolved": "1.45 J/m²"}, "contact potential": {"bar": "missed, with an error in a change of 0.41 eV, against a bar of 0.30 and 0.82 for predicting no change", "least_change_taken_as_resolved": "0.45 eV"}}}, "known_limit": "Where our DFT code holds a lanthanide's 4f shell in the core, it uses pslibrary's PAW files with an added f projector. That projector was set by agreement with VASP, so a repeat in VASP isn't wholly independent.", "warnings": ["The 4f electrons of Lu are held in the core, as for a trivalent atom, by pslibrary's PAW files with an added f projector that was set by agreement with VASP.", "Nothing tests how far the two crystals would react in time, or whether this interface could be grown. Other faces, endings or oxygen contents can give very different values."], "caution": "Some of these results are doubtful; see the notes after them.", "substrate": {"formula": "LuRh2", "space_group": "Fd-3m", "lattice_lengths_A": [7.389, 7.389, 7.389], "face": "(100)", "cells_in_the_ending": 1, "outer_planes_before_relaxing": "Lu, Rh₂ at 0.9 Å, Lu at 1.8 Å, Rh₂ at 2.8 Å", "on_the_relaxed_bare_face": "each element's outermost atom lies at a depth of 0.0 Å for Lu and 0.7 Å for Rh", "bare_work_function_eV": 3.45}, "film": {"formula": "Bi2Ru2O7", "space_group": "Fd-3m", "lattice_lengths_A": [10.266, 10.266, 10.266], "face": "(100)", "cells_in_the_ending": 1, "outer_planes_before_relaxing": "BiRu, O at 0.8 Å, O₅ at 1.3 Å, O at 1.8 Å (the cut goes through a plane of Bi₂Ru₂, and leaves it partly filled, with BiRu)", "on_the_relaxed_bare_face": "each element's outermost atom lies at a depth of 0.0 Å for O, 0.9 Å for Bi and 1.4 Å for Ru", "note": "The lattice lengths are the unstrained crystal's, and the bare levels the strained film's.", "bare_work_function_eV": 4.8}, "fit": "1 cell of Bi₂Ru₂O₇(100) on 2 of LuRh₂(100), with [01-1] along [001], in 54.6 Å² and 97 atoms; the film is strained by +1.8% and +1.8% in the plane and −0.8% along its normal", "values": {"work_of_separation_J_per_m2": null, "shortest_distance_across_A": 2.06, "contact_potential_eV": 1.35}, "standard_errors": {}, "definitions": {"work_of_separation_J_per_m2": "The energy to part the interface into two relaxed slabs, with the film still strained.", "shortest_distance_across_A": "The shortest distance between an atom of the substrate and one of the film.", "contact_potential_eV": "The film's work function less the substrate's, on the bare faces that join."}, "search": ["LuRh₂ ends, before relaxing and in one cell of its face, in Lu, Rh₂ at 0.9 Å, Lu at 1.8 Å, Rh₂ at 2.8 Å", "Bi₂Ru₂O₇ ends, before relaxing and in one cell of its face, in BiRu, O at 0.8 Å, O₅ at 1.3 Å, O at 1.8 Å (the cut goes through a plane of Bi₂Ru₂, and leaves it partly filled, with BiRu)"], "other_endings": null, "bonding": "shortest distance across 2.06 Å (O–Lu, the film's atom first); contacts within 1.17 times their covalent radii and 0.7 Å of both atoms' shortest: O–Lu 16.5 per nm² at 2.06–2.22 Å, Ru–Rh 3.7 per nm² at 2.42–2.69 Å, Bi–Rh 3.7 per nm² at 2.56–2.66 Å", "structure": {"cell_A": [[5.225, 5.225, 0.0], [-5.225, 5.225, 0.0], [0.0, 0.0, 38.4]], "symbols": "Rh Rh Lu Rh Rh Lu Rh Rh Lu Rh Rh Lu Rh Rh Lu Rh Rh Lu Rh Rh Lu Rh Rh Lu Rh Rh Lu Rh Rh Lu Rh Rh Lu Rh Rh Lu Rh Rh Lu Rh Rh Lu Bi Ru O O O O O O O Bi Bi Ru Ru O O O O O O O Bi Bi Ru Ru O O O O O O O Bi Bi Ru Ru O O O O O O O Bi Bi Ru Ru O O O O O O O Bi Ru", "substrate_atoms": 42, "positions_from_the_learned_potential_A": [[-2.61, 6.49, 6.68], [2.61, 3.96, 6.68], [5.22, 5.23, 7.37], [1.3, 2.61, 8.42], [-1.31, 7.84, 8.42], [-2.62, 5.22, 9.26], [-0.0, 3.94, 10.23], [-0.0, 1.29, 10.23], [-2.61, 7.84, 11.13], [-1.31, 5.23, 12.09], [-3.92, 5.23, 12.09], [-0.0, 2.61, 13.01], [-2.62, 6.51, 13.94], [2.63, 3.91, 13.87], [5.19, 5.2, 14.85], [1.38, 2.74, 15.77], [-1.32, 7.88, 15.76], [2.61, 5.4, 16.96], [-0.07, 3.85, 17.61], [0.17, 1.22, 17.36], [2.51, 2.64, 19.03], [2.61, 6.49, 6.68], [-2.62, 3.96, 6.68], [-0.01, 5.23, 7.37], [1.3, 7.84, 8.42], [-1.31, 2.61, 8.42], [2.61, 5.22, 9.26], [-0.0, 9.16, 10.23], [-0.0, 6.51, 10.23], [2.61, 7.84, 11.13], [3.92, 5.23, 12.09], [1.31, 5.23, 12.09], [-0.0, 7.84, 13.01], [2.62, 6.52, 13.92], [-2.64, 3.91, 13.95], [0.02, 5.21, 14.91], [1.31, 7.74, 15.81], [-1.27, 2.63, 15.74], [-2.63, 5.1, 16.76], [0.01, 9.1, 17.54], [-0.23, 6.43, 17.54], [1.82, 7.79, 19.35], [2.14, 4.69, 31.72], [-2.61, 5.19, 31.48], [-3.88, 3.9, 31.1], [3.58, 6.07, 31.11], [-1.16, 4.44, 30.78], [-1.54, 8.62, 30.68], [0.89, 6.26, 30.71], [-3.43, 6.62, 30.77], [1.28, 3.85, 29.98], [2.38, 7.47, 29.67], [-0.28, 10.12, 29.71], [-2.72, 7.7, 29.32], [-0.08, 5.1, 29.34], [-1.34, 6.46, 28.63], [1.18, 8.89, 28.32], [1.24, 5.98, 28.14], [1.22, 1.83, 28.11], [-0.88, 3.88, 28.04], [3.43, 3.78, 28.12], [3.81, 6.38, 27.59], [-2.64, 4.83, 26.84], [-0.14, 7.69, 26.98], [2.56, 5.12, 26.85], [-0.1, 2.44, 26.92], [1.24, 3.73, 26.12], [-1.44, 6.35, 25.63], [3.81, 4.28, 25.61], [-1.47, 3.23, 25.66], [0.72, 1.19, 25.59], [1.75, 6.34, 25.58], [1.25, 9.03, 25.12], [2.35, 2.45, 24.51], [-0.08, 5.2, 24.26], [2.47, 7.66, 24.37], [-0.1, 10.27, 24.35], [3.85, 6.41, 23.62], [1.15, 3.74, 22.87], [-3.97, 5.95, 22.97], [1.13, 6.84, 23.1], [-0.77, 8.98, 23.17], [-1.87, 3.71, 23.11], [-1.35, 6.24, 22.61], [2.18, 5.03, 21.46], [-0.3, 2.27, 22.05], [-2.61, 4.93, 21.73], [-0.23, 7.73, 21.93], [1.08, 9.0, 21.06], [2.78, 5.94, 18.99], [-1.76, 3.58, 20.39], [-1.57, 8.65, 20.63], [0.46, 6.49, 20.5], [-2.68, 5.98, 19.89], [0.97, 3.87, 20.05], [5.05, 5.29, 19.74], [-0.73, 5.09, 19.68]], "relaxed_positions_A": [[-2.61, 6.49, 6.68], [2.61, 3.96, 6.68], [5.22, 5.23, 7.37], [1.3, 2.61, 8.42], [-1.31, 7.84, 8.42], [-2.62, 5.22, 9.26], [-0.0, 3.94, 10.23], [-0.0, 1.29, 10.23], [-2.61, 7.84, 11.13], [-1.31, 5.23, 12.09], [-3.92, 5.23, 12.09], [0.0, 2.61, 13.01], [-2.61, 6.54, 13.9], [2.64, 3.94, 13.92], [5.24, 5.19, 14.87], [1.39, 2.64, 15.73], [-1.29, 7.82, 15.72], [2.61, 5.45, 16.98], [-0.05, 3.86, 17.5], [0.09, 1.24, 17.35], [2.42, 2.71, 18.95], [2.61, 6.49, 6.68], [-2.62, 3.96, 6.68], [-0.01, 5.23, 7.37], [1.3, 7.84, 8.42], [-1.31, 2.61, 8.42], [2.61, 5.22, 9.26], [-0.0, 9.16, 10.23], [-0.0, 6.51, 10.23], [2.61, 7.84, 11.13], [3.92, 5.23, 12.09], [1.31, 5.23, 12.09], [0.0, 7.84, 13.01], [2.61, 6.53, 13.91], [-2.63, 3.94, 13.94], [0.0, 5.2, 14.9], [1.33, 7.78, 15.78], [-1.26, 2.62, 15.68], [-2.65, 5.14, 17.05], [-0.05, 9.07, 17.54], [-0.08, 6.4, 17.46], [1.64, 7.67, 19.48], [1.94, 4.6, 31.75], [-2.81, 5.1, 31.51], [-4.08, 3.81, 31.13], [3.38, 5.98, 31.14], [-1.36, 4.35, 30.81], [-1.74, 8.53, 30.71], [0.69, 6.17, 30.74], [-3.63, 6.53, 30.8], [1.08, 3.76, 30.0], [2.18, 7.38, 29.7], [-0.48, 10.03, 29.74], [-2.92, 7.61, 29.35], [-0.28, 5.01, 29.37], [-1.54, 6.37, 28.66], [0.98, 8.8, 28.35], [1.04, 5.89, 28.17], [1.02, 1.74, 28.14], [-1.08, 3.79, 28.07], [3.23, 3.69, 28.15], [3.61, 6.3, 27.61], [-2.84, 4.74, 26.87], [-0.34, 7.6, 27.01], [2.36, 5.03, 26.88], [-0.3, 2.35, 26.95], [1.04, 3.64, 26.15], [-1.64, 6.26, 25.66], [3.61, 4.19, 25.64], [-1.67, 3.14, 25.69], [0.52, 1.1, 25.62], [1.55, 6.25, 25.61], [1.05, 8.94, 25.15], [2.16, 2.34, 24.54], [-0.23, 5.13, 24.34], [2.29, 7.57, 24.38], [-0.31, 10.19, 24.37], [3.67, 6.33, 23.66], [0.95, 3.65, 22.93], [-4.2, 5.83, 23.03], [0.94, 6.76, 23.14], [-1.01, 8.85, 23.19], [-2.08, 3.6, 23.1], [-1.56, 6.14, 22.63], [2.12, 4.86, 21.56], [-0.5, 2.24, 22.02], [-2.87, 4.84, 21.85], [-0.41, 7.59, 21.95], [0.89, 8.86, 21.13], [2.71, 5.82, 19.07], [-1.93, 3.61, 20.38], [-1.77, 8.45, 20.68], [0.36, 6.3, 20.54], [-2.48, 5.9, 19.04], [0.88, 3.7, 20.21], [4.92, 5.23, 19.68], [-0.69, 4.89, 19.6]], "largest_force_eV_per_A": 0.06}, "notes_on_the_results": {"warnings": ["The joined cell has rearranged, moving an atom of Lu in LuRh₂ by 1.3 Å and an atom of O in Bi₂Ru₂O₇ by 1.9 Å, and another search could end elsewhere.", "Alone, the slab of Bi₂Ru₂O₇ has rearranged, moving an atom of O by 2.1 Å. Its bare levels are that slab's, and the work is measured against it.", "In the joined cell, through much of the slab of Bi₂Ru₂O₇, some distances between neighbours have changed by about 0.4 Å beyond any strain, so it may no longer have the structure that is named.", "The joined cell is the search's own, and wasn't started again from the lower bare film, so it may not be the lowest. A lower one would have a higher work, and could have another line-up and dipole.", "The comparison with measurements had each search's own bare slabs and joined cell, so it doesn't test a work that is found this way."], "why_null": "Values of work_of_separation_J_per_m2 and other_endings that aren't known to be sound are left out."}, "run_times": ["structure search with the learned potential PET-MAD and D3 (97 atoms): 517 s on 16 vCPUs (AMD EPYC).", "r²SCAN+rVV10 relaxation of a slab in our DFT code, 4 runs (42 to 97 atoms): 92 to 2,014 s each on 16 vCPUs (AMD EPYC).", "r²SCAN+rVV10 single point of a slab in our DFT code, 4 runs (42 to 97 atoms): 61 to 1,057 s each on 16 vCPUs (AMD EPYC, Intel Xeon).", "r²SCAN+rVV10 relaxation of a slab in our DFT code (55 atoms): 75 s on 16 vCPUs (AMD EPYC).", "r²SCAN+rVV10 single point of a slab in our DFT code (55 atoms): 53 s on 16 vCPUs (Intel Xeon).", "r²SCAN+rVV10 relaxation of the film that starts from the table's slab in our DFT code (55 atoms): 161 s on 16 vCPUs (Intel Xeon).", "r²SCAN+rVV10 single point of the film that starts from the table's slab in our DFT code (55 atoms): 53 s on 16 vCPUs (Intel Xeon)."]}